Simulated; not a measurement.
{"reaction": "SiCl2(NHMe2) → SiCl2 + HNMe2", "what": "Loss of NHMe2 from dichloro(dimethylamine)silicon as a neutral molecule, in the gas", "ligands": {"NHMe2": "dimethylamine"}, "about": "Each species is calculated as one uncharged molecule in vacuum, in its lowest form found, whatever its form in a real solid, liquid or vapour. Molecules are chosen to fill series, and some have never been made.", "series": ["Loss of NHMe2 from MCl2(NHMe2) as a neutral molecule, in the gas", "Loss of L from SiCl2L as a neutral molecule, in the gas"], "method": {"program": "The DFT code, in Gaussian basis sets, with all electrons and scalar relativity (X2C).", "structures": "Shapes, conformers and spins were searched with the learned potential OrbMol-v2. The lowest few of each spin were then relaxed in PBE0-D3(BJ), which also gave the harmonic vibrations. That used x2c-TZVPPall on C and H, and the energies' basis on other atoms.", "energies": "Single points on those structures, each with a search for lower electronic states, in x2c-TZVPPall (quadruple zeta from K on) with added diffuse functions, and with no counterpoise correction. Open shells are unrestricted, and so is a singlet where that lowers it. Each species has the spin that is lowest in ωB97M-V, which is the main method. ωB97M(2) is a double hybrid.", "CCSD(T)": "On restricted Hartree–Fock orbitals, in x2c-TZVPPall, plus MP2's change on going to x2c-QZVPPall with added diffuse functions. Hf to Hg instead have cc-pwCVTZ-PP and cc-pwCVQZ-PP, with core potentials. The valence is correlated, with any shells just under it, and the rest is frozen. It isn't extrapolated to a complete basis.", "thermal_terms": "An ideal gas at 1 bar, of rigid rotors with PBE0-D3(BJ)'s unscaled harmonic vibrations. The entropy of modes under about 100 cm⁻¹ is damped by Grimme's formula. Only one conformer counts, so entropies and free energies of floppy molecules are rough. All the methods share these terms, and the spin–orbit shift.", "charges_and_bond_orders": "Intrinsic charges and spin populations come from the DFT code's own form of intrinsic atomic orbitals, and bond orders are Wiberg–Mayer indices in similar orbitals.", "spin_orbit_coupling": "Only degenerate radicals' first-order lowering is counted, from their PBE0 orbitals, or for a free atom from the DFT code's built-in PBE atom."}, "check_against_measurements": "This reaction counts as unchecked, as the check had too few cases like it. On 25 measured binding enthalpies of neutral ligands (mostly CO on transition metals, and amines and ethers on group 13), ωB97M-V is off by a mean of 13 kJ/mol (12%), and misses the marks that were set beforehand.", "check_of_the_search": "Of 139 random reactions that were searched again, with 2.5 times the effort and other random starts, 0 of 263 species and 2 of 32 saddles came out over 4 kJ/mol lower. The largest fall in a barrier was 41 kJ/mol (13%). The reaction enthalpies moved by a mean of 0.1 kJ/mol (0.04%). That leaves out 1 whose repeat hadn't ended.", "products_less_reactants": {"enthalpy_at_298_K_kJ_per_mol": {"ωB97M-V": 115.9, "PBE0-D3(BJ)": 122.8, "r²SCAN-D4": 120.5, "ωB97M(2)": 119.2, "CCSD(T)": 117.7}, "agreement": "The 5 values agree on its sign. They span 7 kJ/mol, or 6% of ωB97M-V's.", "its_parts_kJ_per_mol": {"ωB97M-V electronic energy": 125.6, "spin–orbit shift": 0.0, "PBE0-D3(BJ) zero-point energy": -10.8, "heating to 298 K": 1.1}, "PBE0-D3(BJ)_entropy_at_298_K_J_per_mol_K": 170, "ωB97M-V_Gibbs_energy_at_1_bar_kJ_per_mol": {"298 K": 65, "500 K": 30, "700 K": -4}, "D3(BJ)_dispersion's_part_of_PBE0's_value_kJ_per_mol": 17.0}, "the_broken_bond_in_PBE0-D3(BJ)": {"ligand": "NHMe2", "distances_Å": {"Si–N": 2.027}, "bond_order": 0.54, "relaxed_force_constant_N_per_m": 107, "ligand's_intrinsic_charge_e": 0.3, "ligand's_Bader_charge_e": 0.04, "electronic_energy_to_part_the_unrelaxed_fragments_kJ_per_mol": 144, "their_relaxation_afterwards_kJ_per_mol": {"the rest": -8, "the ligand": -4}}, "ceilings_on_the_rate": {"method": "A rough ceiling, as no path was searched: the equilibrium constant, times the rate at which the two products would rejoin if every collision of hard spheres 5 Å across did so, and at most kT/h. A barrier to rejoining, a change of spin or the need to line up makes the real rate lower, perhaps by powers of ten. It's the forward rate alone, in the high-pressure limit, so a small molecule at a reactor's pressure can be far slower, and a surface far faster. The rates aren't checked against measurements, and an error of 10 kJ/mol changes one 8-fold at 300 °C. The methods share their entropies, whose error can be tenfold too, and isn't in the spread.", "200 °C": {"log10_of_the_rate_per_s": {"ωB97M-V": 6.0, "PBE0-D3(BJ)": 5.2, "r²SCAN-D4": 5.5, "ωB97M(2)": 5.6, "CCSD(T)": 5.8}, "spread_across_methods_in_powers_of_ten": 0.8, "in_ωB97M-V": {"set_by": "the products' parting", "ΔH_kJ_per_mol": 114, "log10_of_the_prefactor_of_exp(−ΔH/RT)_per_s": 18.5}}, "300 °C": {"log10_of_the_rate_per_s": {"ωB97M-V": 8.2, "PBE0-D3(BJ)": 7.5, "r²SCAN-D4": 7.7, "ωB97M(2)": 7.9, "CCSD(T)": 8.0}, "spread_across_methods_in_powers_of_ten": 0.6, "in_ωB97M-V": {"set_by": "the products' parting", "ΔH_kJ_per_mol": 112, "log10_of_the_prefactor_of_exp(−ΔH/RT)_per_s": 18.4}}, "400 °C": {"log10_of_the_rate_per_s": {"ωB97M-V": 9.7, "PBE0-D3(BJ)": 9.2, "r²SCAN-D4": 9.3, "ωB97M(2)": 9.4, "CCSD(T)": 9.6}, "spread_across_methods_in_powers_of_ten": 0.5, "in_ωB97M-V": {"set_by": "the products' parting", "ΔH_kJ_per_mol": 111, "log10_of_the_prefactor_of_exp(−ΔH/RT)_per_s": 18.3}}}, "species": [{"species": "SiCl2(NHMe2)", "name": "dichloro(dimethylamine)silicon", "formula": "C2H7Cl2NSi", "spin": "singlet", "starts_relaxed": {"by the learned potential": 40, "by DFT, until clearly higher": 2}, "in_PBE0-D3(BJ)": {"bonds_to_the_centre": [{"ligand": "Cl", "count": 2, "distances_Å": {"Si–Cl": 2.15}, "bond_order": 0.85, "relaxed_force_constant_N_per_m": 173, "ligand's_intrinsic_charge_e": -0.39}, {"ligand": "NHMe2", "count": 1, "distances_Å": {"Si–N": 2.027}, "bond_order": 0.54, "relaxed_force_constant_N_per_m": 107, "ligand's_intrinsic_charge_e": 0.3}], "angles_degrees": {"Cl–Si–Cl": [99], "Cl–Si–N": [91]}, "centre's_charge_e": {"intrinsic": 0.48, "Bader": 1.52}, "dipole_moment_D": 6.05, "highest_filled_level_eV": -6.31, "orbital_gap_eV": 5.69, "zero_point_energy_kJ_per_mol": 261.1, "entropy_at_298_K_J_per_mol_K": 384, "strongest_harmonic_infrared_bands_[cm⁻¹,km/mol]": [[445, 166], [513, 58], [929, 43], [1032, 49], [3061, 47]], "atoms_Å": "Si 0.000 0.000 0.000; Cl -1.829 1.006 0.518; Cl 0.480 -0.811 1.933; C -1.831 -1.473 -1.689; N -1.024 -1.683 -0.479; C -0.111 -2.824 -0.632; H -2.357 -2.390 -1.962; H -2.543 -0.672 -1.512; H -1.166 -1.185 -2.504; H -1.639 -1.843 0.315; H -0.662 -3.719 -0.923; H 0.618 -2.583 -1.406; H 0.411 -2.994 0.306"}}, {"species": "SiCl2", "name": "silicon dichloride", "formula": "Cl2Si", "spin": "singlet", "spins_tried": ["singlet", "triplet"], "starts_relaxed": {"by the learned potential": 14, "by DFT, until clearly higher": 6}, "in_PBE0-D3(BJ)": {"bonds_to_the_centre": [{"ligand": "Cl", "count": 2, "distances_Å": {"Si–Cl": 2.078}, "bond_order": 1.06, "relaxed_force_constant_N_per_m": 239, "ligand's_intrinsic_charge_e": -0.29}], "angles_degrees": {"Cl–Si–Cl": [101]}, "centre's_charge_e": {"intrinsic": 0.58, "Bader": 1.5}, "dipole_moment_D": 0.9, "highest_filled_level_eV": -7.79, "orbital_gap_eV": 4.89, "zero_point_energy_kJ_per_mol": 7.3, "entropy_at_298_K_J_per_mol_K": 282, "strongest_harmonic_infrared_bands_[cm⁻¹,km/mol]": [[196, 2], [512, 273]], "atoms_Å": "Si 0.000 0.000 0.000; Cl -1.897 -0.780 0.335; Cl 0.814 -1.434 -1.265"}}, {"species": "HNMe2", "name": "dimethylamine", "formula": "C2H7N", "smiles": "CNC", "spin": "singlet"}], "run_times": ["search over shapes, conformers and spins, with the learned potential OrbMol-v2, 3 runs (3 to 13 atoms): 11 to 57 s each on 4 vCPUs (AMD EPYC).", "PBE0-D3(BJ) relaxations and vibrations, in the DFT code, 3 runs (3 to 13 atoms): 17 to 151 s each on 4 vCPUs (AMD EPYC).", "single points in four functionals, with PBE0's charges and bond orders, in the DFT code, 3 runs (3 to 13 atoms): 12 to 93 s each on 4 vCPUs (AMD EPYC).", "CCSD(T) in a triple-zeta basis, and MP2 in a quadruple-zeta one, in the DFT code (13 atoms): 64 s on 16 vCPUs (AMD EPYC).", "CCSD(T) in a triple-zeta basis, and MP2 in a quadruple-zeta one, in the DFT code (3 atoms): 5 s on 4 vCPUs (AMD EPYC).", "CCSD(T) in a triple-zeta basis, and MP2 in a quadruple-zeta one, in the DFT code (10 atoms): 11 s on 8 vCPUs (AMD EPYC).", "PBE0-D3(BJ) single points of the two unrelaxed fragments, in the DFT code (3 atoms): 7 s on 4 vCPUs (AMD EPYC)."]}